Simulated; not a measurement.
{"what": "The passage of one Ca atom through monolayer 1H-WS₂ with no defect.", "series": ["Metals through monolayer 1H-WS₂ with no defect (the metal changes)", "Ca through openings in monolayer 1H-WS₂ (the opening changes)", "Ca through sheets with no defect (the sheet changes)"], "method": "Plane-wave PAW DFT in our DFT code, with a smooth cutoff about 330 eV, Gaussian smearing of 0.01 eV, a dipole correction and a search for lower electronic states at each minimum and top. Structures, and every value that names no other method, are from r²SCAN+rVV10 on Γ alone, at its own lattice constant. The values of HSE06+rVV10, rev-vdW-DF2, RPBE are single points at those structures, and not their own minima or saddles. HSE06's rVV10 has our DFT code's own fitted damping. RPBE has no dispersion. Each value under energies includes the change that r²SCAN+rVV10 gave on a Γ-centred 3×3 k-mesh. The periodic cell is neutral, with one guest, and the sheet free-standing, with no substrate, metal film or field. Energies are static, with no zero-point or thermal terms, and with collinear spin and no spin–orbit coupling.", "search": "The learned potential PET-MAD-S 1.6 proposed the structures: it dropped the atom on up to ten spots of each face (or of one, where they're alike) and put it at 16 random places in the sheet, all within 2.4 Å of the cell's middle, and relaxed 12 ways through, of which 3 had their minima relaxed in DFT. The minima and tops given here were then relaxed in r²SCAN+rVV10, with every atom free and the cell fixed, the tops by a climbing elastic band. The atom was also dropped on any of the usual sites that those lacked in r²SCAN+rVV10 itself. The path is the lowest over all those hops, which may be joined through copies by symmetry. Hops that looked far lower than the highest weren't climbed. No path was tried on which the atom stays behind in place of one of the sheet's, so a lower route may exist. The landings and the path were chosen on the coarser k-mesh. In choosing the deepest minimum, one more within 0.15 eV of the lowest was also compared on the finer one.", "lab_check": "The barriers are unchecked, as we found no measured one for a metal's passage through a known opening. Against related measurements, mostly on supported sheets or bulk crystals, r²SCAN+rVV10 missed two of our marks. Taking a top under the free atom's energy plus 0.3 eV as passable, it gave 4 of 5 reported outcomes (3 of them inferred with DFT's help), but not the only one that was blocked, Au at bilayer silica. For K on graphene it gave a binding 46% (0.46 eV) stronger, and a height just over 7% lower, than those on graphite, against marks of 25% and 7%. It met our marks on 6 bond lengths in graphene's holes (1.2% off on average; 4 are EXAFS fits of N-doped carbon powders) and on adatoms' sites and magnetism (5 of 6 right, but not Co's site).", "known_errors": "The search can miss a lower path or minimum. A second one, with other random starts and twice the effort, moved 5 of 58 random cases' barriers by over 0.1 eV: one down by 0.4 eV (53%), and four up by 8 to 14%. Another learned potential led DFT to a barrier over 0.1 eV lower in 2 of 27 (by 4 to 5%), and to such a deeper minimum in 1 of 28 (by 7% of its binding). Cells about twice as large moved 10 barriers by 0.05 eV on average (1.5% of their mean, but 45% of the smallest), and their binding energies by up to 7%, though the cases that depend most on the k-mesh weren't among them. In 4 cases VASP, on the same structures, differed by up to 0.02 eV in the barrier (at most 8%) and up to 0.13 eV in the binding energy (29% of that one).", "definitions": "A minimum counts if the guest has pulled none of the sheet's atoms from its place, or else only where no other was found. A landing is the lowest such one that an atom dropped from that side relaxed into, which can lie within the sheet, or at which the proposed paths stopped at over 2.1 Å from the middle on that side, if the way from there has the same top. A barrier is the path's top over that landing, so it leaves out the energy to get away again afterwards. The binding energy is the free atom's and the empty sheet's, less that of the deepest minimum that counts, which needn't lie on the path. A height is over the sheet's middle plane, as that lies about the atom. The solid metal is fcc Ca.", "empty_sheet": {"cell": "W27S54", "unstrained_lattice_constant_A": 3.17, "faces_are_alike": true, "widest_straight_channel_radius_to_the_nuclei_A": 1.83, "cell_moment_muB": {"r²SCAN+rVV10": 0.0, "HSE06+rVV10": 0.0, "rev-vdW-DF2": 0.0, "RPBE": 0.0}, "highest_filled_and_lowest_empty_level_from_the_upper_vacuum_eV": {"r²SCAN+rVV10": [-5.95, -3.98], "HSE06+rVV10": [-6.19, -3.83]}}, "free_atom_moment_muB": {"r²SCAN+rVV10": 0.0, "HSE06+rVV10": 0.0, "rev-vdW-DF2": 0.0, "RPBE": 0.0}, "outcome": "In r²SCAN+rVV10 the cell's moment is 2 μB at the upper landing and 0 at the top, so the barrier assumes that the spin changes freely on the way.", "energies": {"barrier_from_above_eV": {"r²SCAN+rVV10": 7.34, "HSE06+rVV10": 7.23, "rev-vdW-DF2": 7.22, "RPBE": 7.68}, "binding_energy_eV": {"r²SCAN+rVV10": 1.22, "HSE06+rVV10": 0.96, "rev-vdW-DF2": 0.86, "RPBE": 0.25}, "top_over_the_free_atom_eV": {"r²SCAN+rVV10": 6.12, "HSE06+rVV10": 6.27, "rev-vdW-DF2": 6.36, "RPBE": 7.42}, "deepest_minimum_over_the_solid_metal_eV": {"r²SCAN+rVV10": 1.02}, "top_over_the_solid_metal_eV": {"r²SCAN+rVV10": 8.36}}, "agreement": {"barrier_from_above": "The 4 functionals span 0.46 eV (6% of r²SCAN+rVV10's value), and agree on the sign.", "binding_energy": "The 4 functionals span 0.97 eV (80% of r²SCAN+rVV10's value), and agree on the sign.", "top_over_the_free_atom": "The 4 functionals span 1.30 eV (21% of r²SCAN+rVV10's value), and agree on the sign."}, "rates": {"about": "log₁₀ of the passages a second of an atom at the upper landing, by Arrhenius's law with an assumed, and not calculated, attempt frequency of 10¹³ per second. It leaves out getting away on the far side, and the atom's leaving by easier ways.", "at_100_C": {"r²SCAN+rVV10": -86.1, "HSE06+rVV10": -84.6, "rev-vdW-DF2": -84.5, "RPBE": -90.7, "spread_in_decades": 6.2}, "at_400_C": {"r²SCAN+rVV10": -42.0, "HSE06+rVV10": -41.1, "rev-vdW-DF2": -41.1, "RPBE": -44.5, "spread_in_decades": 3.4}}, "landing_from_above": {"height_A": 3.61, "nearest_neighbours_A": {"S": [2.78, 2.78, 2.78], "W": [3.6]}, "guest_hirshfeld_moment_muB": 0.65, "guest_bader_charge_e": 1.07, "largest_move_of_a_sheet_atom_A": 0.04, "cell_moment_muB": {"r²SCAN+rVV10": 2.0, "HSE06+rVV10": 2.0, "rev-vdW-DF2": 0.0, "RPBE": 0.0}, "about_the_moments": "On the finer k-mesh r²SCAN+rVV10 gives the cell 0.44 μB, so these moments, and the splitting of any levels, come partly from the coarser one.", "highest_filled_and_lowest_empty_level_from_the_upper_vacuum_eV": {"r²SCAN+rVV10": [-3.62, -3.55], "HSE06+rVV10": [-3.68, -3.43]}}, "top_of_the_path": {"height_A": 0.0, "nearest_neighbours_A": {"W": [2.3, 2.85, 2.85, 3.31, 3.31], "S": [2.42, 2.42, 2.91, 2.91, 2.91, 2.91]}, "guest_hirshfeld_moment_muB": 0.0, "guest_bader_charge_e": 1.16, "sheet_bonds_opened": ["S–W from 2.41 to 4.35 Å", "S–W from 2.41 to 4.35 Å"], "sheet_bonds_made": ["S–W from 3.98 to 2.47 Å", "S–W from 3.98 to 2.47 Å"], "largest_move_of_a_sheet_atom_A": 1.65, "cell_moment_muB": {"r²SCAN+rVV10": 0.0, "HSE06+rVV10": 0.0, "rev-vdW-DF2": 0.0, "RPBE": 0.0}, "highest_filled_and_lowest_empty_level_from_the_upper_vacuum_eV": {"r²SCAN+rVV10": [-5.41, -4.65], "HSE06+rVV10": [-5.67, -4.48]}, "energy_of_bending_the_sheet_alone_eV": 8.73}, "path": {"about": "From above to below, in r²SCAN+rVV10, without the finer mesh. Energies count from the landing from above, and the images' include the smearing's entropy.", "steps": [{"minimum_eV": 0.0, "height_A": 3.61, "nearest_neighbours_A": {"S": [2.78, 2.78, 2.78], "W": [3.6]}}, {"hop": "climbed", "top_eV": 7.39, "images_height_A": [3.61, 2.95, 2.11, 1.01, 0.0, -1.11, -2.07, -2.92, -3.61], "images_eV": [0.01, 1.24, 4.46, 6.84, 7.39, 6.71, 4.57, 1.01, 0.01], "images_cell_moment_muB": [0.0, 0.0, 0.0, 0.0, 0.0, 0.0, 0.0, 0.0, 0.0]}, {"minimum_eV": 0.0, "height_A": -3.61, "nearest_neighbours_A": {"S": [2.78, 2.78, 2.78], "W": [3.6]}}], "higher_paths_tops_eV": [8.34]}, "structures": {"about": "Cartesian positions in Å, from r²SCAN+rVV10, of the guest and of 24 of the sheet's atoms about its way.", "cell": [[14.265, 8.236, 0.0], [-14.265, 8.236, 0.0], [0.0, 0.0, 17.0]], "empty": ["W 3.17 1.83 0.00", "S -3.17 3.66 1.56", "S -3.17 3.66 -1.56", "W 0.00 1.83 0.00", "S 1.59 0.92 1.56", "S 1.59 0.92 -1.56", "W -1.58 4.58 0.00", "S 0.00 3.66 1.56", "S 0.00 3.66 -1.56", "W 1.59 4.58 0.00", "W 0.00 -3.66 0.00", "W -1.58 -0.92 0.00", "S 0.00 -1.83 1.56", "S 0.00 -1.83 -1.56", "W 1.59 -0.92 0.00", "S 3.17 -1.83 1.56", "S 3.17 -1.83 -1.56", "S -3.17 -1.83 1.56", "S -3.17 -1.83 -1.56", "S -4.76 0.92 1.56", "S -4.76 0.92 -1.56", "W -3.17 1.83 0.00", "S -1.58 0.92 1.56", "S -1.58 0.92 -1.56"], "landing_from_above": ["Ca 0.00 1.83 3.63", "W 3.18 1.84 0.01", "S -3.19 3.67 1.57", "S -3.17 3.66 -1.56", "W 0.00 1.83 0.03", "S 1.62 0.89 1.57", "S 1.58 0.92 -1.53", "W -1.60 4.58 0.01", "S 0.00 3.70 1.57", "S 0.00 3.65 -1.53", "W 1.60 4.58 0.01", "W 0.00 -3.67 0.00", "W -1.58 -0.93 0.01", "S 0.00 -1.85 1.57", "S 0.00 -1.84 -1.56", "W 1.58 -0.93 0.01", "S 3.18 -1.84 1.56", "S 3.16 -1.83 -1.56", "S -3.18 -1.84 1.56", "S -3.16 -1.83 -1.56", "S -4.77 0.92 1.56", "S -4.75 0.92 -1.56", "W -3.18 1.84 0.01", "S -1.62 0.89 1.57", "S -1.58 0.92 -1.53"], "top_of_the_path": ["Ca -0.57 1.50 0.00", "W 3.60 1.57 0.00", "S -3.18 3.61 1.54", "S -3.18 3.61 -1.54", "W 1.43 2.66 0.00", "S 1.79 0.85 1.57", "S 1.79 0.85 -1.57", "W -1.63 4.64 0.00", "S 0.05 3.87 1.57", "S 0.05 3.87 -1.57", "W 1.58 5.08 0.00", "W -0.03 -3.63 0.00", "W -1.78 -1.08 0.00", "S -0.05 -1.81 1.54", "S -0.05 -1.81 -1.54", "W 1.62 -0.99 0.00", "S 3.22 -1.87 1.57", "S 3.22 -1.87 -1.57", "S -3.33 -1.95 1.58", "S -3.33 -1.95 -1.58", "S -4.94 0.84 1.58", "S -4.94 0.84 -1.58", "W -3.41 1.74 0.00", "S -2.03 0.66 1.74", "S -2.03 0.66 -1.74"]}, "run_times": ["relaxation with r²SCAN+rVV10 in our DFT code (3 atoms): 5 s on 8 vCPUs (AMD EPYC).", "starting structures, relaxed by the learned potential PET-MAD-S 1.6 (81 atoms): 47 s on 4 vCPUs (AMD EPYC).", "r²SCAN+rVV10 relaxations in our DFT code, with searches for lower electronic states, 6 runs (81 to 82 atoms): 54 to 2,129 s each on 16 vCPUs (AMD EPYC, Intel Xeon).", "a search for resting places and paths, by the learned potential PET-MAD-S 1.6 (82 atoms): 2,076 s on 8 vCPUs (AMD EPYC).", "r²SCAN+rVV10 climbing elastic band in our DFT code, with a search for lower electronic states at its top, 3 runs (82 atoms): 1,126 to 1,311 s each on 16 vCPUs (AMD EPYC, Intel Xeon).", "single points in our DFT code, with searches for lower electronic states, by r²SCAN+rVV10, rev-vdW-DF2, RPBE, 5 runs (1 to 82 atoms): 56 to 2,206 s each on 16 vCPUs (AMD EPYC, Intel Xeon, Intel Xeon 6975P-C).", "HSE06+rVV10 single point in our DFT code, started from r²SCAN+rVV10's, with searches for lower electronic states, 4 runs (1 to 82 atoms): 22 to 52 s each on one H200.", "single points in our DFT code, with searches for lower electronic states, by r²SCAN+rVV10 (81 atoms): 100 s on 16 vCPUs (AMD EPYC).", "r²SCAN+rVV10 relaxation of the solid metal in our DFT code (1 atoms): 32 s on 8 vCPUs (AMD EPYC)."]}